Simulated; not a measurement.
{"material": "amorphous Ge₃₁Sb₁₁S₅₈", "nominal_atomic_percent": {"Ge": 31.0, "S": 58.0, "Sb": 11.0}, "how_its_cells_were_made": "A learned potential (a NEP) cooled 6 melts of about 100 atoms (starting temperature 1200 K) at 0.7 K/ps, under 0.3 GPa, and another, PET-MAD, annealed them. VASP, in r²SCAN+rVV10 without spin, then relaxed each glass's atoms and volume at 0 K. The melts were cooled under a load, which was chosen to bring six trial glasses near their measured densities. So fast a quench leaves more disorder than a real glass has, and the composition may really crystallise or unmix.", "cell": "Number 3 of 6. One cell's values scatter about the glass's.", "atoms_in_the_cell": {"Ge": 30, "S": 56, "Sb": 10}, "structure": {"method": "A learned potential's quench, last relaxed in r²SCAN+rVV10 by our DFT code.", "cubic_cell_side_angstrom": 13.595, "positions_angstrom": {"Ge": [[5.82, 4.78, 12.83], [11.42, 7.89, 2.25], [0.28, 2.47, 8.02], [7.58, 4.56, 4.41], [7.9, 4.3, 7.87], [9.28, 9.21, 2.67], [1.82, 9.39, 9.83], [5.54, 9.76, 9.14], [5.08, 11.1, 5.32], [2.49, 10.58, 2.54], [1.86, 2.06, 5.22], [13.08, 3.99, 3.24], [9.07, 8.63, 9.45], [1.26, 5.69, 6.08], [13.14, 8.25, 7.8], [4.19, 1.7, 13.16], [10.93, 1.44, 12.51], [1.54, 0.09, 1.24], [3.19, 12.06, 12.26], [1.45, 5.63, 9.3], [3.54, 8.02, 7.31], [12.81, 13.52, 6.81], [6.86, 6.05, 2.55], [7.14, 0.98, 4.69], [11.48, 4.68, 0.38], [10.96, 10.78, 7.37], [2.83, 8.95, 0.68], [4.95, 7.58, 0.8], [12.72, 6.48, 3.78], [13.11, 3.97, 11.21]], "S": [[2.34, 2.91, 7.48], [4.81, 13.16, 13.33], [12.78, 4.22, 8.93], [5.46, 9.05, 6.8], [8.85, 10.46, 8.15], [1.69, 4.15, 4.17], [12.48, 10.35, 8.87], [4.69, 6.19, 2.66], [1.12, 12.32, 13.11], [10.97, 12.95, 13.29], [6.16, 13.36, 3.08], [9.11, 10.29, 0.73], [11.49, 5.35, 11.86], [0.79, 7.53, 4.71], [7.62, 11.69, 11.65], [2.28, 2.09, 0.66], [0.01, 10.35, 2.75], [7.05, 0.02, 6.68], [4.09, 6.13, 12.77], [5.71, 2.91, 0.58], [11.02, 6.02, 5.43], [5.94, 3.48, 8.56], [3.58, 12.19, 6.76], [0.26, 7.55, 10.05], [1.55, 4.64, 11.45], [4.01, 2.24, 10.97], [6.04, 2.94, 4.62], [2.85, 12.76, 2.76], [11.41, 9.49, 5.64], [13.2, 0.63, 2.18], [3.56, 6.12, 6.28], [9.63, 1.09, 10.72], [9.09, 11.09, 3.93], [3.51, 9.63, 4.2], [10.68, 12.95, 6.84], [7.31, 5.84, 6.31], [13.57, 4.56, 1.03], [3.83, 9.96, 12.46], [9.47, 2.95, 6.97], [9.96, 8.88, 11.46], [6.99, 7.97, 9.81], [3.13, 12.47, 10.08], [8.71, 4.82, 9.86], [9.24, 1.0, 3.93], [12.93, 2.07, 5.97], [13.04, 1.88, 11.94], [1.77, 9.4, 7.36], [10.22, 6.08, 1.58], [10.17, 2.82, 0.5], [7.52, 5.74, 0.38], [13.56, 0.41, 8.85], [10.32, 7.19, 8.35], [7.44, 8.13, 3.35], [0.44, 12.27, 5.46], [3.83, 8.01, 9.58], [0.86, 8.0, 0.16]], "Sb": [[6.96, 3.3, 10.83], [10.08, 3.71, 4.73], [12.39, 12.36, 3.61], [5.16, 0.24, 9.97], [12.65, 9.58, 0.49], [9.97, 12.24, 11.09], [7.72, 9.34, 12.48], [9.45, 7.88, 6.13], [4.68, 0.73, 7.12], [8.42, 12.82, 2.25]]}}, "density": {"method": "The volume that VASP's r²SCAN+rVV10 gave after the learned potential's quench.", "known_error": "It was about 4% under the measured density in 32 chalcogenide glasses and films.", "g_per_cm3": 3.43}, "thermal_conductivity": {"method": "Calculated by the harmonic theory of Allen and Feldman, in r²SCAN+rVV10 without spin, by our plane-wave PAW DFT code. That relaxed the cell's atoms again at its volume, to 0.003 eV/Å, and found its force constants by perturbation theory, at 300 eV and Γ. They were interpolated to 4×4×4 wavevectors, with the long-ranged forces of the Born charges. A mode's diffusivity sums its couplings to the others by the heat flux, and we gave that sum's delta function a Gaussian's standard deviation of 0.57 meV, which is four spacings of the lower half of the modes. The modes have Bose–Einstein statistics, and the structure is frozen at every temperature. Anharmonicity, the long free paths of sound waves, any electrons' heat and a film's interfaces are left out.", "known_error": "It usually reads low, and it failed its check on changes. For about 35 chalcogenide glasses and films at room temperature, it gave a median of about 0.75 of the measured value, and 0.6 to 1.15 for eight in ten. Most bulk selenides read about 0.7, as did Ge₂Sb₂Te₅, the best-measured film, while one laboratory's films and two Te-rich glasses mostly read high. It followed the changes among bulk Ge–Ga–Se glasses, but among like tellurides it did worse than assuming none. Other temperatures are unchecked, and many such glasses soften or crystallise below 600 K.", "at_300_k_w_per_m_k": 0.223, "along_x_y_and_z_at_300_k_w_per_m_k": [0.191, 0.245, 0.234], "by_temperature_w_per_m_k": {"100 K": 0.184, "150 K": 0.204, "200 K": 0.214, "250 K": 0.22, "300 K": 0.223, "400 K": 0.227, "500 K": 0.229, "600 K": 0.23}}, "dielectric_response": {"method": "Perturbation theory in r²SCAN+rVV10 by our DFT code, on one shifted k-point, with the ions' part from the harmonic modes at Γ. One soft mode can dominate that part in a cell.", "known_error": "These weren't checked against measurements, and defect levels in a quenched cell's gap can inflate them. In 99 chalcogenide cells the electronic constant was a median 6% above that of a method in VASP, and the static one 9%.", "electronic_dielectric_constant": 6.71, "static_dielectric_constant": 12.2, "mean_born_charges_e": {"Ge": 2.3, "S": -1.69, "Sb": 2.56}}, "run_times": ["r²SCAN+rVV10 relaxation, perturbation theory with a field and Allen–Feldman sums in our DFT code (96 atoms): 490 s on 16 vCPUs (AMD EPYC)."]}